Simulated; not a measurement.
{"formula": "La3Os2O10", "space_group": "C2/m", "property": "magnetic ground state among collinear orders", "method": {"name": "r²SCAN", "program": "dft", "known_error": "On insulators without a U in our tests, it told rightly whether a magnet has a net moment or is an antiferromagnet in 124 of 135, missed measured ordered moments by 0.4 μB on average, and gave an order to 9 of 22 that really have none. Its competing phases and elements may have used one too. Put on one zero, their energies agreed within 0.13 meV per atom in nine of ten, but about one magnetic run in fifty ended in another state."}, "notes": ["The moments are spins alone, and a site's is that within a sphere whose radius is about 0.4 of its atom's shortest bond. That holds only a third to three quarters of a 4d or 5d ion's spin.", "A label such as O1 counts that element's sites, in the structure's order.", "The values with spin–orbit coupling rest on a further run, with no atom moved and the spins started along c. All the others leave it out.", "The magnetic orders were compared without spin–orbit coupling, which is strong on Os, and can change which is lowest."], "caution": "Some of these results are doubtful; see the notes after them.", "values": {"magnetic_order": "antiferromagnetic", "kind_of_order_is_decided_in_this_method": true, "net_moment_μB_per_formula_unit": 0.0, "site_moments_μB": {"Os": [0.67, -0.67, 0.27, -0.27], "O1": [0.04, -0.04], "O4": [0.15, -0.15, 0.04, -0.04]}, "with_spin_orbit": {"sizes_of_spin_moments_μB": {"Os": {"from": 0.25, "to": 0.63}}}, "without_it_on_the_same_k_points": {"sizes_of_spin_moments_μB": {"Os": {"from": 0.27, "to": 0.67}}}, "list_of_orders": [{"order": "parallel spins (0.4 μB on only half of the Os)", "energy_meV_per_magnetic_atom": -4.7}, {"order": "spins opposed in all of the Os–Os pairs at 2.41 Å, none at 5.42 Å, none at 5.59 Å and all at 5.62 Å", "energy_meV_per_magnetic_atom": -3.1}, {"order": "spins opposed in none of the Os–Os pairs at 2.41 Å, none at 5.42 Å, all at 5.59 Å and none at 5.62 Å (0.2 μB on Os)", "energy_meV_per_magnetic_atom": 0.0}, {"order": "parallel spins (0.2 μB on Os)", "energy_meV_per_magnetic_atom": 0}, {"order": "the ground state's order (spins opposed in all of the Os–Os pairs at 2.41 Å, half at 5.42 Å, none at 5.59 Å and half at 5.62 Å)", "energy_meV_per_magnetic_atom": 24}]}, "structure": {"cell": {"a": 7.908, "b": 7.972, "c": 6.967, "beta": 115.77}, "sites": [["La", "2a", 0, 0, 0], ["La", "4h", 0, 0.2576, 0.5], ["Os", "4i", 0.3674, 0, 0.8232], ["O", "4i", 0.0974, 0, 0.7174], ["O", "4i", 0.3255, 0, 0.5258], ["O", "4i", 0.3587, 0, 0.1033], ["O", "8j", 0.1383, 0.263, 0.2113]], "relaxed_in": "r²SCAN", "starting_structure": "a measured one from the Crystallography Open Database"}, "ground_state": {"method": "r²SCAN", "program": "dft", "energy_above_hull_meV_per_atom": 0}, "notes_on_the_results": {"notes": ["By their coarse meshes of k-points, the list's energies can be several meV off.", "Spins are opposed in half of the Os–Os pairs at 5.61 Å and in none at 6.97 Å. The spins form alternating (110) layers, 5.3 Å apart.", "This is the lowest state found from 14 collinear starts. The list's distances and energies, per magnetic atom, are from rougher runs with fewer k-points, on the structure relaxed from parallel spins. With the two compared states relaxed and with the full k-points, this state lies 3.5 meV per magnetic atom below parallel spins. The list leaves out further states, from +7.8 up. The atoms that count as magnetic here are half of the Os.", "In its magnetic order, a distortion shifts atoms by up to 0.03 Å, which is averaged out in the structure that is given. Before that averaging, half of Os has 6 O at 1.88 to 2.00 Å and half has 6 O at 1.92 to 2.00 Å.", "Without a U, the gap in r²SCAN of a compound with moments on an open d shell can be several times too narrow."]}}